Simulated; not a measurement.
{"formula": "BaCrO4", "space_group": "Pnma", "property": "relaxed structure and ground state", "method": {"name": "r²SCAN+D4", "program": "dft", "in_general": "The crystal is relaxed with density functional theory in a plane-wave PAW code, using r²SCAN+D4, with spin. That is r²SCAN, a meta-GGA functional, with the D4 correction for dispersion forces. DFT starts from a learned potential's guess (PET-MAD or PET-OMat) where that lies near the starting structure, and from the starting structure too where the guess goes far. A few collinear magnetic orders are tried wherever a moment survives, and the relaxation keeps the starting symmetry unless such an order lowers it. All this is at 0 K, for perfectly ordered crystals, without zero-point energy, spin–orbit coupling or a Hubbard U. D4 adds an attraction between pairs of atoms, whose strength goes by their elements, their numbers of neighbours and their estimated charges, and a term for triples. For many elements the pairs' strength can change abruptly with the number of neighbours, which put steps of up to 40 meV per atom in the energies of their measured crystals as we scaled the cells. Such steps turned up with Be, Na, Mg, K, Ca, Cr, Mn, Fe, Co, Ni, Rb, Sr, Tc, Ru, Pd, In, Sn, Cs, Ba, Eu, Re, Os, Tl and Pb, though seldom with some of them. Smaller ones, of up to about 7 meV per atom, also turned up with some of the other elements, most often Mo and W."}, "notes": ["The dispersion term of r²SCAN+D4 can change abruptly with an atom's number of neighbours. As we scaled measured crystals' cells, this put steps of up to 41 meV per atom in the energies of some with Cr, and of up to 10 meV per atom in the energies of some with Ba. We didn't check this crystal or its elements' references for such a step. One could make its cell and energy wrong."], "values": {"volume_Å3_per_atom": 15.2, "density_g_per_cm3": 4.61, "formation_energy_eV_per_atom": -2.623, "band_gap_eV": 3.24, "least_direct_gap_eV": 3.27, "magnetic_order": "none"}, "structure": {"cell": {"a": 9.074, "b": 5.505, "c": 7.304}, "sites": [["Ba", "4c", 0.1833, 0.25, 0.1563], ["Cr", "4c", 0.0587, 0.25, 0.6939], ["O", "4c", 0.1846, 0.25, 0.5344], ["O", "4c", 0.3915, 0.25, 0.8873], ["O", "8d", 0.0817, 0.0083, 0.823]], "relaxed_in": "r²SCAN+D4", "starting_structure": "a calculated one from the Materials Project", "before_relaxation": {"space_group": "Pnma", "cell": {"a": 9.153, "b": 5.537, "c": 7.364}, "sites": [["Ba", "4c", 0.1839, 0.25, 0.1549], ["Cr", "4c", 0.0573, 0.25, 0.6943], ["O", "4c", 0.1804, 0.25, 0.5324], ["O", "4c", 0.3895, 0.25, 0.8832], ["O", "8d", 0.0817, 0.0083, 0.8226]]}}, "notes_on_the_results": {"notes": ["Relaxed BaCrO₄: space group Pnma, 24 atoms in the primitive cell, 15.20 Å³ per atom, 4.61 g/cm³", "Neighbours: Ba has 12 O at 2.73 to 3.30 Å. Cr has 4 O (2 at 1.63 and 2 at 1.64 Å) [CrO₄ tetrahedron]. O1 has 1 Cr at 1.63 Å and 3 Ba (1 at 2.76 and 2 at 3.13 Å). O2 has 1 Cr at 1.63 Å and 3 Ba (1 at 2.73 and 2 at 3.30 Å). O3 has 1 Cr at 1.64 Å and 3 Ba (1 at 2.80, 1 at 2.84 and 1 at 2.92 Å). The shortest Ba–Cr distance is 3.56 Å.", "Formation energy: −2.623 eV per atom, from bcc Ba (space group Im-3m), antiferromagnetic bcc Cr (space group Im-3m) and O₂ molecules.", "Magnetism: no moments survive from a start with parallel spins.", "Band gap (r²SCAN+D4): 3.24 eV, indirect, from the zone-boundary point k = (0.5, 0, 0.5) to Γ. The least direct gap is 3.27 eV, at Γ. Here k is in the reciprocal axes of the conventional cell."]}, "run_times": {"this_calculation": ["r²SCAN+D4 single point (24 atoms, 24 k-points, spin-polarised): 92 s on 4 vCPUs (Intel Xeon).", "r²SCAN+D4 single point (24 atoms, 120 k-points): 9 s on 16 vCPUs (AMD EPYC).", "r²SCAN+D4 relaxation (24 atoms, 24 k-points, 9 steps): 34 s on 16 vCPUs (AMD EPYC).", "r²SCAN+D4 single point with band energies (24 atoms, 24 k-points, bands at 56 k-points): 9 s on 16 vCPUs (AMD EPYC).", "r²SCAN+D4 single point with band energies, 2 runs (24 atoms, 24 k-points): 26 s (bands at 7 k-points) and 28 s (bands at 16 k-points) on 4 vCPUs (Intel Xeon).", "Together these used 24 vCPU-minutes."]}}